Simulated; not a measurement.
{"formula": "Li2SrNpF8", "space_group": "C2", "property": "relaxed structure and formation energy", "method": {"name": "r²SCAN", "program": "dft", "known_error": "On compounds of Pa to Cm in our tests, with or without rVV10, it missed over 50 measured formation enthalpies by 0.07 to 0.08 eV per atom and 147 volumes by 2.2% on average."}, "notes": ["A learned potential took the relaxation's first steps, and DFT finished it. No distortion of lower symmetry was looked for, except any that an order of spins or orbitals brings, so the crystal may be unstable against one.", "The values with spin–orbit coupling rest on a further run, with no atom moved and the spins started along c. All the others leave it out. With Pa to Cm we haven't tested the coupling's effect on the formation energy against measurement, and it can differ much between functionals and between programs.", "The hull is built from a list of measured and predicted phases of these elements, in the same method. Most of those were relaxed by a learned potential and then loosely by DFT, which in a few left the potential's cell as it was.", "In our tests the cohesive energies of Th to Cm missed by up to 1 eV per atom.", "A label such as Li1 counts that element's sites, in the structure's order.", "The formation energy is relative to bcc Li, fcc Sr (ferromagnetic in r²SCAN, unlike the real metal; the moments lower that metal by about 8 meV per Sr atom), α-Np and F₂ molecules.", "Our list of phases has no other structure of this formula, so none was compared.", "A partly filled 5f shell has several states in r²SCAN, and a calculation can end in one that is up to 0.1 eV per atom above the lowest, with another gap and another ranking of the magnetic orders.", "The moments on neptunium are the spins alone, without the orbital moment, which opposes the spin and is usually as large or larger. The real moments on neptunium, and their order, may be quite different, or they may vanish.", "Neptunium has no stable isotope, so this crystal is radioactive.", "With spin–orbit coupling a gap in r²SCAN is usually too narrow, so it needn't be nearer the real one than the gap without.", "r²SCAN can choose the wrong magnetic order, or give one to a crystal that really has none."], "caution": "Some of these results are doubtful; see the notes after them.", "values": {"formation_energy_eV_per_atom": -3.804, "energy_above_hull_meV_per_atom": 8, "cohesive_energy_eV_per_atom": 5.17, "band_gap_eV": 1.72, "gap_is_direct": true, "least_direct_gap_eV": 1.72, "density_g_per_cm3": 5.18, "volume_Å3_per_atom": 13.11, "magnetic_order": "ferromagnetic", "kind_of_order_is_decided_in_this_method": false, "net_moment_μB_per_formula_unit": 3.0, "formation_energy_with_spin_orbit_eV_per_atom": -3.804, "band_gap_with_spin_orbit_eV": 1.55, "dimensions_of_bonding": 3, "is_polar": true, "nearest_neighbours_Å": {"Li–F": 1.89, "Np–F": 2.24, "Sr–F": 2.44}, "neighbours": {"Li1 and Li2": "4 F at 1.89 to 1.92 Å [LiF₄, with angles of 100 to 132°]", "Sr": "8 F at 2.44 to 2.51 Å [SrF₈ triangular dodecahedron]", "Np": "8 F at 2.24 to 2.33 Å [NpF₈ triangular dodecahedron]", "F1, F2, F3 and F4": "1 Li at 1.89 to 1.92 Å, 1 Np at 2.24 to 2.33 Å and 1 Sr at 2.44 to 2.51 Å"}, "shortest_distances_of_other_pairs_Å": {"Li–Sr": 3.69, "Li–Np": 3.7, "Li–Li": 3.74, "Sr–Np": 3.86}, "lowest_mixture_of_other_formulas": [{"formula": "SrNpF6", "space_group": "P2_1/m", "share_of_atoms": 0.667, "formation_energy_eV_per_atom": -4.132, "structure_is_from": "our own calculations"}, {"formula": "LiF", "space_group": "Fm-3m", "share_of_atoms": 0.333, "formation_energy_eV_per_atom": -3.171, "structure_is_from": "the Materials Project"}], "energy_above_that_mixture_meV_per_atom": 8}, "structure": {"cell": {"a": 7.388, "b": 11.366, "c": 5.216, "beta": 134.09}, "sites": [["Li", "2a", 0, 0, 0], ["Li", "2b", 0, 0.2355, 0.5], ["Sr", "2a", 0, 0.4928, 0], ["Np", "2b", 0, 0.7462, 0.5], ["F", "4c", 0.1363, 0.904, 0.8651], ["F", "4c", 0.1646, 0.3129, 0.3865], ["F", "4c", 0.2258, 0.5824, 0.5811], ["F", "4c", 0.2241, 0.6684, 0.0513]], "relaxed_in": "r²SCAN", "before_relaxation": {"source": "a calculated one from the Alexandria database", "space_group": "C2", "cell": {"a": 7.52, "b": 11.441, "c": 5.31, "beta": 134.15}, "sites": [["Li", "2a", 0, 0, 0], ["Li", "2b", 0, 0.236, 0.5], ["Sr", "2a", 0, 0.493, 0], ["Np", "2b", 0, 0.7463, 0.5], ["F", "4c", 0.1381, 0.9036, 0.8637], ["F", "4c", 0.1699, 0.3131, 0.3905], ["F", "4c", 0.2228, 0.5828, 0.5761], ["F", "4c", 0.2239, 0.6682, 0.0454]]}}, "notes_on_the_results": {"notes": ["The lowest orders that were compared lie within 1 meV per magnetic atom of each other, so in this method the crystal would order only below about 10 K, if at all, unless other pairs of spins couple more strongly.", "Through its 4 F, each Li shares corners with 4 Sr and 4 Np. Through its 8 F, Sr shares edges with 4 Np, and corners with 8 Li. Through its 8 F, Np shares edges with 4 Sr, and corners with 8 Li.", "The magnetic order is undecided, since the lowest states are too close to rank with confidence.", "The band gap is direct, at the zone-boundary point k = (1, 0, −0.5). Both edges of the gap belong to the majority spin. The conduction bands are as low at the zone-boundary point k = (0.5, 0.5, 0), to within 0.01 eV. r²SCAN puts the filled 5f levels of neptunium too high and the empty ones too low, so the real gap may be much wider than r²SCAN's, as it was by 1.5 to 2 eV in our tests of three dioxides. Here k is in the reciprocal axes of the conventional cell."]}, "run_times": {"relaxation_and_ground_state": ["The learned potential PET-OMat, first guess at the structure, which DFT may not use (12 atoms): 13 s on 4 vCPUs (AMD EPYC).", "r²SCAN single point, 10 runs: from 12 s (12 atoms, 36 k-points, light settings) to 1.8 min (24 atoms, 3×3×3 k-mesh, spin-polarised, light settings) on 4 vCPUs (Intel Xeon), summing to 9.4 min.", "r²SCAN single point, 3 runs (24 atoms, spin-polarised): from 11 s (24 k-points, light settings) to 64 s (128 k-points) on 16 vCPUs (AMD EPYC), summing to 93 s.", "r²SCAN relaxation, 3 runs (12 atoms, spin-polarised): from 81 s (60 k-points, 12 steps) to 1.8 min (256 k-points, 2 steps) on 16 vCPUs, summing to 4.6 min.", "r²SCAN single point with band energies, 2 runs (12 atoms, 256 k-points, spin-polarised): 43 s (bands at 123 k-points) and 50 s (bands at 35 k-points) on 16 vCPUs (AMD EPYC).", "r²SCAN single point with band energies (12 atoms, 36 k-points, bands at 16 k-points, spin-polarised): 95 s on 4 vCPUs (Intel Xeon).", "r²SCAN+SOC single point with band energies, 2 runs (12 atoms, 36 k-points): 44 s (bands at 16 k-points) and 2.5 min (with a search for the band edges over many further k-points) on 16 vCPUs (AMD EPYC).", "Together these used 3.7 vCPU-hours."]}}